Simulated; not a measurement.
{"formula": "CrP2O7", "space_group": "P2_1", "property": "electronic permittivity and Born charges", "method": {"name": "HSE06 perturbation theory, with the ions held, on the structure from r²SCAN+U (U = 1 eV on Cr), in its magnetic order", "program": "dft", "known_error": "In our tests of HSE06 on 15 magnetic insulators, beside four in which it gave no value or didn't finish, the electronic permittivity was typically 6% from the measured one, and no crystal's mean error was much over 10%, except in two compounds of Eu, whose values were 20 and 51% too high."}, "notes": ["The indices and the reflectance, at normal incidence, hold well below the gap and above the vibrations, and the polarisability is by Clausius and Mossotti's relation. A single permittivity is a mean over directions, and the single index and the reflectance follow from the mean electronic permittivity. The principal indices are listed lowest first, and the birefringence is their spread.", "Tensors have x along a and y in the plane of a and b, and a Born tensor is that of the atom at its site's listed position, with a row for each direction of the field. An element's sites are numbered in the structure's order.", "The structure's stability wasn't tested in HSE06.", "The remaining notes are on the crystal's structure and ground state.", "r²SCAN+U can choose the wrong magnetic order, or give one to a crystal that really has none."], "caution": "Some of these results are doubtful; see the notes after them.", "values": {"electronic_permittivity": 3.63, "refractive_index": 1.9, "principal_refractive_indices": [1.791, 1.87, 2.042], "birefringence": 0.252, "reflectance_below_the_gap": 0.097, "electronic_polarisability_Å3_per_formula_unit": 13.8, "electronic_permittivity_tensor": [[4.17, 0, 0], [0, 3.5, 0], [0, 0, 3.21]], "born_charges_e": [{"site": "Cr", "mean": 5.4, "tensor": [[6.42, -1.04, 0.18], [0.77, 5.25, 0.21], [-0.26, 0.07, 4.52]]}, {"site": "P1", "mean": 4.77, "tensor": [[5.29, -0.68, -0.74], [0.48, 4.48, -0.95], [0.48, -1.05, 4.52]]}, {"site": "P2", "mean": 4.62, "tensor": [[5.56, -0.62, -0.49], [0.6, 4.38, -1.82], [0.02, -1.5, 3.94]]}, {"site": "O1", "mean": -2.32, "tensor": [[-3.63, 1.37, 1.03], [1.29, -1.99, -0.74], [0.56, -0.6, -1.33]]}, {"site": "O2", "mean": -2.14, "tensor": [[-1.24, -0.31, 0.5], [-0.32, -2.22, 1.75], [0.21, 1.78, -2.96]]}, {"site": "O3", "mean": -2.23, "tensor": [[-3.42, 1.22, -1.07], [1.06, -1.75, 0.87], [-1.1, 0.86, -1.53]]}, {"site": "O4", "mean": -1.93, "tensor": [[-1.46, -0.58, 0.42], [-0.8, -2.84, 1.05], [0.43, 1.29, -1.49]]}, {"site": "O5", "mean": -2.21, "tensor": [[-3.1, 1.03, 1.34], [1.23, -1.82, -1.12], [1.02, -0.77, -1.69]]}, {"site": "O6", "mean": -1.86, "tensor": [[-1.48, -0.1, -0.52], [-0.27, -1.45, -0.86], [-0.65, -0.4, -2.66]]}, {"site": "O7", "mean": -2.1, "tensor": [[-2.93, 1.43, -0.65], [1.0, -2.03, 0.49], [-0.72, 0.7, -1.33]]}]}, "structure": {"cell": {"a": 4.726, "b": 7.891, "c": 6.898, "beta": 106.08}, "sites": [["Cr", "2a", 0.2224, 0, 0.229], ["P", "2a", 0.2313, 0.7371, 0.6081], ["P", "2a", 0.3862, 0.315, 0.0031], ["O", "2a", 0.0324, 0.1834, 0.3219], ["O", "2a", 0.1379, 0.8399, 0.4188], ["O", "2a", 0.1406, 0.4448, 0.9545], ["O", "2a", 0.2828, 0.1351, 0.0114], ["O", "2a", 0.4186, 0.8237, 0.1406], ["O", "2a", 0.4211, 0.8639, 0.7756], ["O", "2a", 0.4262, 0.5833, 0.5955]], "relaxed_in": "r²SCAN+U (U = 1 eV on Cr)", "starting_structure": "a calculated one from the Materials Project"}, "ground_state": {"method": "r²SCAN+U", "program": "dft", "energy_above_hull_meV_per_atom": 24, "magnetic_order": "ferromagnetic"}, "notes_on_the_results": {"notes": ["Where the gap without exact exchange is narrow or closed, as it is here, HSE06's electronic permittivity can be far off.", "The remaining notes are on the crystal's structure and ground state.", "In our tests on oxides of tetravalent or pentavalent Cr, so narrow a gap in r²SCAN with a U was typically a quarter of HSE06's. So it may be several times too narrow, though the only one that we could set against measurement was too wide."]}, "run_times": {"this_property": ["HSE06 single point (20 atoms, 36 k-points, spin-polarised): 9.5 min on 16 vCPUs (AMD EPYC).", "HSE06 DFPT permittivity and Born charges with their ground state (20 atoms, 36 k-points, further k-points of its own for the field's response, spin-polarised): 9.6 min on 32 vCPUs (Intel Xeon).", "Together these used 7.7 vCPU-hours."]}}